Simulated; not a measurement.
{"formula": "Ru2FeSi", "space_group": "P4/mmm", "property": "orbital make-up of the electronic states", "method": {"name": "r²SCAN, with Löwdin's projections of the states", "program": "our DFT code", "known_error": "In our tests on 61 crystals, our DFT code and VASP agreed within 0.05 eV on a centre and 1 point on a share nine times in ten, but another choice of orbitals often changes a share by 10 to 60% of itself, and typically moves a centre by 0.1 eV, or by 0.3 for an early metal's d and 0.7 for a metal's p."}, "notes": ["Our DFT code projects the states on free atoms' orbitals, made orthogonal by Löwdin's method, and our own script averages over energy, so counts and shares are approximate.", "A shell's centre is the mean energy of the middle 80% of its filled states, over all its element's atoms, and its marks are the means around their 10% and 90% points. Its count includes its share of the bonds, so a formally empty shell has one too.", "Energies are from the Fermi level, and states are counted down to −12 eV, or −17 for Si 3p. A shell may have gaps between its marks, so its centre is a mean and needn't be a level. Weight in a distant band can pull a mark far out, and the centre too.", "Densities of states are of both spins, and are converged to about 5%, except beside narrow peaks and in dips. Those at the Fermi level are averaged over about 0.1 eV, so beside a steep edge they take in its tail.", "The rest of the states lies in shells that aren't named, such as most elements' outer s, or in no orbital, as between the atoms. Most metals' empty p shells aren't projected on, so their neighbours' counts and shares take in part of that weight.", "The remaining notes are on the crystal's structure and ground state.", "r²SCAN puts the magnetic metals Cr, Fe and Co too low in energy beside many of their compounds, so one that has been made can seem unstable, most of all where that element is among its competing phases.", "r²SCAN can give a metal moments that are too large, or that the real one lacks, and can choose the wrong order."], "values": {"filled_shells": {"Ru 4d": {"electrons_per_atom": 7.5, "centre_eV": -2.96, "lower_mark_eV": -5.9, "upper_mark_eV": -0.9}, "Fe 3d": {"electrons_per_atom": 6.4, "centre_eV": -3.79, "lower_mark_eV": -5.6, "upper_mark_eV": -1.5}, "Si 3p": {"electrons_per_atom": 2.7, "centre_eV": -4.91, "lower_mark_eV": -8.0, "upper_mark_eV": -1.7}}, "states_at_the_fermi_level_per_eV_per_atom": 0.35, "mean_states_per_eV_per_atom_in_ranges_from_the_fermi_level": {"−1.5 to 0 eV": 0.72, "−0.3 to 0 eV": 0.39, "0 to 0.3 eV": 0.39, "0 to 1.5 eV": 0.72}, "shares_at_the_fermi_level_percent": {"Ru 4d": 57, "Fe 3d": 25, "Si 3p": 7, "the rest": 11}, "states_at_the_fermi_level_per_eV_per_atom_of_its_element": {"Ru 4d": 0.4, "Fe 3d": 0.35, "Si 3p": 0.1}}, "structure": {"cell": {"a": 2.947, "c": 5.865}, "sites": [["Ru", "2g", 0, 0, 0.2628], ["Fe", "1c", 0.5, 0.5, 0], ["Si", "1d", 0.5, 0.5, 0.5]], "relaxed_in": "r²SCAN", "starting_structure": "a calculated one from the Open Quantum Materials Database"}, "ground_state": {"method": "r²SCAN", "program": "our DFT code", "energy_above_hull_meV_per_atom": 71, "magnetic_order": "antiferromagnetic"}, "notes_on_the_results": {"notes": ["Within 1.5 eV of the Fermi level the density of states, per eV and atom and averaged over about 0.1 eV, is highest (1.19) at the lower end of that range. Within 1.5 eV of the Fermi level it is lowest (0.32) at −0.05 eV.", "The remaining notes are on the crystal's structure and ground state.", "The crystal lies 71 meV per atom above another structure of this formula, one from the Materials Project in space group Fm-3m."]}, "run_times": {"this_property": ["Our DFT code, r²SCAN single point with density of states (8 atoms, 432 k-points, 2,904-point k-mesh for the density of states, spin-polarised): 20 s on 16 vCPUs (Intel Xeon)."]}}